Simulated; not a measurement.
{"formula": "Ba4OS3", "space_group": "Pmm2", "property": "dielectric response", "method": {"name": "r²SCAN perturbation theory for the field, and r²SCAN+rVV10 finite displacements for the vibrations, at 0 K", "program": "dft", "known_error": "In our tests against measurements, in r²SCAN, electronic permittivities of main-group and closed-shell compounds were typically 4% too high (65 crystals)."}, "notes": ["The indices and the reflectance, at normal incidence, hold well below the gap and above the vibrations, and the polarisability is by Clausius and Mossotti's relation. A single permittivity is a mean over directions, and the single index and the reflectance follow from the mean electronic permittivity. The principal indices are listed lowest first, and the birefringence is their spread.", "Tensors have x along a and y in the plane of a and b, and a Born tensor is that of the atom at its site's listed position, with a row for each direction of the field. An element's sites are numbered in the structure's order.", "The listed frequencies are harmonic, at Γ and transverse, with each degenerate set given once, and a negative one is imaginary. Stability away from Γ wasn't calculated.", "The remaining notes are on the crystal's structure and ground state.", "The gap in r²SCAN+rVV10 is typically 20 to 30% too narrow, by our tests."], "structure": {"cell": {"a": 4.336, "b": 8.769, "c": 6.343}, "sites": [["Ba", "1a", 0, 0, 0], ["Ba", "1b", 0, 0.5, 0.0538], ["Ba", "2h", 0.5, 0.2233, 0.5493], ["O", "1a", 0, 0, 0.603], ["S", "1b", 0, 0.5, 0.5554], ["S", "2h", 0.5, 0.2456, 0.0562]], "relaxed_in": "r²SCAN+rVV10", "starting_structure": "a calculated one from the Open Quantum Materials Database"}, "values": {"static_permittivity": null, "electronic_permittivity": 4.32, "ionic_permittivity": null, "refractive_index": 2.08, "principal_refractive_indices": [2.074, 2.08, 2.082], "birefringence": 0.007, "reflectance_below_the_gap": 0.123, "electronic_polarisability_Å3_per_formula_unit": 30.3, "static_permittivity_tensor": null, "electronic_permittivity_tensor": [[4.3, 0, 0], [0, 4.33, 0], [0, 0, 4.33]], "born_charges_e": [{"site": "Ba1", "mean": 2.5, "tensor": [[2.53, 0, 0], [0, 2.62, 0], [0, 0, 2.34]]}, {"site": "Ba2", "mean": 2.54, "tensor": [[2.55, 0, 0], [0, 2.53, 0], [0, 0, 2.54]]}, {"site": "Ba3", "mean": 2.6, "tensor": [[2.55, 0, 0], [0, 2.58, -0.11], [0, -0.13, 2.66]]}, {"site": "O", "mean": -2.68, "tensor": [[-2.68, 0, 0], [0, -2.67, 0], [0, 0, -2.68]]}, {"site": "S1", "mean": -2.5, "tensor": [[-2.43, 0, 0], [0, -2.49, 0], [0, 0, -2.59]]}, {"site": "S2", "mean": -2.52, "tensor": [[-2.53, 0, 0], [0, -2.58, -0.1], [0, -0.09, -2.47]]}], "infrared_active_frequencies_cm-1": [-53, 55, 69, 74, 75, 98, 103, 105, 118, 129, 137, 163, 169, 188, 197, 199, 242, 243, 270], "permittivity_that_each_adds": null, "other_optical_frequencies_cm-1": [36, 202], "highest_polar_longitudinal_frequency_cm-1": 327}, "ground_state": {"method": "r²SCAN+rVV10", "program": "dft", "energy_above_hull_meV_per_atom": 87, "magnetic_order": "none"}, "notes_on_the_results": {"notes": ["The static permittivity is too unsure to count as a result. A vibration at Γ is imaginary, at 53i cm⁻¹, so in r²SCAN+rVV10 the crystal would distort, unless zero-point motion or heat holds it. The ions' response holds only at a minimum. Moving the atoms along the vibration at 53i cm⁻¹ would lower the space group to Pm. From the electrons and the real vibrations alone, the static permittivity would be 10.5 along a, 26.6 along b and 12.0 along c, with a mean of 16.4. That leaves out a polar vibration that came out imaginary or at zero, so a real crystal's value may be far higher for a field along that vibration's dipole.", "The lowest optical vibration's kinetic energy is 67% O and 30% Ba, and the highest one's 68% O and 31% S.", "By site, the lowest vibration's kinetic energy is 67% O and 25% Ba3.", "The remaining notes are on the crystal's structure and ground state.", "The crystal's relaxation began in space group Pm with 8 atoms in the primitive cell, and ended within 0.03 Å of the higher symmetry of space group Pmm2."]}, "run_times": {"this_property": ["r²SCAN+rVV10 finite-difference Γ-point phonons with their ground state (8 atoms, 72 k-points): 86 s on 16 vCPUs (Intel Xeon).", "r²SCAN DFPT permittivity and Born charges with their ground state (8 atoms, 72 k-points, further k-points of its own for the field's response): 17 s on 16 vCPUs (Intel Xeon).", "Together these used 27 vCPU-minutes."]}}